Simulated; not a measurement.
{"formula": "Sn5SbTe4", "space_group": "I4/mmm", "property": "optical response and colour of a metal", "method": {"name": "r²SCAN+rVV10", "program": "dft", "known_error": "In our tests on 21 metals, its reflectance near 633 nm missed the measured one by 4 percentage points in the median, but by 19 to 28 in copper, TiN and AuAl₂, and in an earlier test by 38 in VN."}, "notes": ["The spectrum is that of independent particles, without local fields or spin–orbit coupling. The free electrons' damping isn't calculated, but taken as 0.1 eV. The transitions between bands are smeared by 0.1 eV, and their lifetimes, which would smooth peaks and dips, are left out.", "A reflectance is a flat surface's at normal incidence, and the colour is that of its mirror reflection in daylight. They and ε are means over polarisations. The film is free-standing and has that mean ε, and the sunlight is AM1.5G. The sphere is far smaller than the wavelength, and a value for a range is a mean over photon energy. The dip is the lowest clear local minimum from 390 to 750 nm, and its place is only rough.", "The lowest plasmon is taken as the first energy at which ε₁ rises through zero with an ε₂ under 2, or under 5 if that zero is sharp. The strongest peak of energy loss can lie far higher. Over 8 eV ε₁ often grazes zero, so the plasmon can be many eV wide, and another zero could have counted. Its energy hasn't been tested against measurement."], "structure": {"cell": {"a": 4.423, "c": 31.597}, "sites": [["Sn", "2a", 0, 0, 0], ["Sn", "4e", 0, 0, 0.2011], ["Sn", "4e", 0, 0, 0.4031], ["Sb", "2b", 0, 0, 0.5], ["Te", "4e", 0, 0, 0.0995], ["Te", "4e", 0, 0, 0.3003]], "relaxed_in": "r²SCAN+rVV10", "starting_structure": "a calculated one from the Alexandria database"}, "values": {"unscreened_plasma_energy_of_free_electrons_eV": 3.09, "least_unscreened_plasma_energy_over_polarisations_eV": 2.49, "polarisation_of_plasmon_and_onset": "across c", "lowest_plasmon_eV": 14.85, "interband_onset_eV": null, "reflectance_percent": {"450 nm": 74, "550 nm": 72, "633 nm": 78, "650 nm": 78}, "permittivity_at_633_nm": {"ε1": -29, "ε2": 36}, "dip_in_reflectance": {"wavelength_nm": 510, "reflectance_percent": 71}, "interband_ε2": {"0.5 eV": 40, "0.75 eV": 43, "1 eV": 45, "1.25 eV": 67, "1.5 eV": 78, "2 eV": 33, "3 eV": 12, "5 eV": 2.1}, "plasmonic_quality_−ε1/ε2_at_633_nm": 0.8, "colour_CIELAB": {"L*": 89, "a*": 4, "b*": 0, "C*": 4}, "sunlight_absorbed_by_an_opaque_piece_percent": 29, "daylight_through_a_10_nm_film_percent": 13, "width_of_hyperbolic_range_eV": 0.0, "absorption_of_a_small_sphere_in_water_um2_per_um3": {"400 to 700 nm": 8.2, "700 to 1350 nm": 1.7}, "mean_interband_ε2_from_800_to_2500_nm": 55}, "ground_state": {"method": "r²SCAN+rVV10", "program": "dft", "energy_above_hull_meV_per_atom": 17, "magnetic_order": "none"}, "notes_on_the_results": {"notes": ["The free electrons' plasma energy is 3.09 eV (3.3 across c and 2.5 along c). The plasmon is given for light polarised across c, where the crystal conducts best. That polarisation's ε₁ first rises through zero at 0.38 eV, but with an ε₂ of 68 that is too damped to count as a plasmon. The lowest zero that is sharp, or has little loss, is the plasmon at 14.85 eV.", "Up to 8 eV, the mean ε₂ of the transitions between bands has local peaks of 78 at 1.5 eV and 5.5 at 6.3 eV. For light polarised across c, the ε₂ of the transitions between bands is already over 1 at 0.3 eV, the lowest energy that is looked at, so no onset is given. A clear window, in which it stays under 1 just above the plasmon, is looked for only where the plasmon lies under 5 eV.", "Between 0.5 and 5 eV, a small sphere of it in water absorbs with its most prominent peak at 4.80 eV, where its cross-section for each volume is 234 μm² per μm³ and ε is −3.3 + 2.0i. The sphere's plasmon needs ε₁ near −3.5 and a small ε₂.", "From 1.50 eV to 1.61 eV, ε₁ is negative for one polarisation and positive for another, and that is the widest of several such stretches. But to count as hyperbolic it has to be larger in size than ε₂ in both, and no such range is 0.05 eV wide. Within that stretch it comes nearest at 1.58 eV, where ε is −7.8 + 69i across c and 11 + 99i along c."]}, "run_times": {"this_property": ["r²SCAN+rVV10 single point with independent-particle optics (10 atoms, 200 k-points, 159 bands, k·p interpolation between the k-points): 2.0 min on 4 vCPUs (AMD EPYC)."]}}